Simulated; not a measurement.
{"formula": "Ag2SnTe2Se", "space_group": "Cmc2_1", "property": "second-order optical susceptibility", "method": {"name": "r²SCAN perturbation theory to third order, for the electrons at low frequency with the ions held, on the structure from r²SCAN+rVV10", "program": "The DFT code, with our own scripts for the figures over directions", "known_error": "The error of these figures isn't known, since our tests against measurement counted no such run."}, "notes": ["The response has local fields but no excitons, and keeps r²SCAN's own gap, which is about 0.2 eV on its k-mesh, though a mesh can miss the band edges.", "If spin–orbit coupling, which this response leaves out, makes the real gap narrower than r²SCAN's is without it, the electrons' response is probably larger, and if it closes or inverts the gap these values don't hold.", "Where a cation has a lone pair, as Pb, Bi and Sn can, r²SCAN can greatly overstate the polar distortion, as it did in PbTiO₃ and Sn₂P₂S₆.", "The remaining notes are on the crystal's structure and ground state.", "The ground state's two gaps alone don't show whether spin–orbit coupling has inverted the bands.", "r²SCAN+rVV10 puts Cu's and Ag's filled d levels too high, so such a compound's gap is typically 0.6 to 1.1 eV too narrow, and can close."], "caution": "Some of these results are doubtful; see the notes after them.", "structure": {"cell": {"a": 13.449, "b": 7.629, "c": 7.246}, "sites": [["Ag", "8b", 0.1559, 0.1683, 0], ["Sn", "4a", 0, 0.3402, 0.494], ["Te", "8b", 0.1681, 0.1746, 0.379], ["Se", "4a", 0, 0.3385, 0.8631]], "relaxed_in": "r²SCAN+rVV10", "starting_structure": "a calculated one from the Alexandria database"}, "values": {"powder_d_pm_per_V": null, "largest_d_with_pump_and_harmonic_polarised_alike_pm_per_V": null}, "ground_state": {"method": "r²SCAN+rVV10", "program": "dft", "energy_above_hull_meV_per_atom": 58, "magnetic_order": "none"}, "notes_on_the_results": {"notes": ["This run failed a check, so its figures are only in these notes, as calculated, and aren't given as values. In r²SCAN+rVV10 the gap is only 0.17 eV, under our limit of 0.3 eV, below which a response of third order may be far off. In r²SCAN+rVV10 the least direct gap is only 0.18 eV, under our limit of 0.7 eV, below which a response of third order depends strongly on the gap, and may not be converged.", "d = χ⁽²⁾/2 in pm/V, with x, y and z along a, b and c: d₃₃ = +2252, d₃₂ = +1108, d₃₁ = −154, and symmetry gives the rest.", "Kurtz and Perry's root mean square over orientations, as for a powder, is 1299 pm/V. With the pump and its harmonic polarised alike, d reaches 2252 pm/V, along c.", "The electrons' refractive index at low frequency is 3.404 for light polarised along a, 3.629 along b and 3.745 along c. Miller's ratio, the powder's d over the cube of the mean susceptibility of 11.9, is 0.765 pm/V. The run bounds its own numerical error at 23.6 pm/V in an entry of d."]}, "run_times": {"this_property": ["r²SCAN DFPT Raman tensors and χ⁽²⁾ with their ground state (12 atoms, 36 k-points, 392-point k-mesh for the density and further k-points of its own for the field's response): 1.8 h on 16 vCPUs (Intel Xeon)."]}}